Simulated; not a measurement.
{"formula": "Pd13Sb2", "space_group": "P-1", "property": "Mössbauer parameters", "of": {"nucleus": "121Sb"}, "method": {"name": "r²SCAN", "program": "dft", "known_error": "In our tests its isomer shifts missed 16 measured ones by 0.5 mm/s on average, and its quadrupole couplings missed 83 measured ones of various elements, three of them Sb's, by 10% in the median."}, "notes": ["The parameters are for atoms at rest. Velocities are for the γ ray of 37.13 keV. The coupling is eQVzz, for the ground level's tabulated quadrupole moment Q of −543 mb (Stone, IAEA, INDC(NDS)-0833, 2021).", "The isomer shift is against InSb, from the density at the nucleus by a straight line that is fitted to the measured shifts of 16 sites. In our tests that line put InSb itself at +0.47 mm/s, and not at zero. How well it ranks similar crystals hasn't been tested.", "Spin–orbit coupling is left out, which can move the gradients at and beside Sb. In our tests it moved some heavy elements' by next to nothing, and Bi's in Bi₂Se₃ by over half.", "Where the asymmetry is near 1, the signs and Vzz's axis say little."], "caution": "The crystal's structure or ground state is in some doubt; see the notes after the results.", "values": {"sites": {"Sb": {"isomer_shift_mm_per_s": 1.41, "quadrupole_coupling_mm_per_s": 2.29, "Vzz_1e21_V_per_m2": -5.21, "asymmetry": 0.92, "Vzz_axis": "at 57° to its shortest bond (to Pd)"}}}, "structure": {"cell": {"a": 6.129, "b": 6.343, "c": 6.914, "alpha": 67.47, "beta": 70.71, "gamma": 83.98}, "sites": [["Pd", "1a", 0, 0, 0], ["Pd", "2i", 0.0669, 0.7393, 0.3985], ["Pd", "2i", 0.1921, 0.2146, 0.1855], ["Pd", "2i", 0.2668, 0.9367, 0.5939], ["Pd", "2i", 0.3251, 0.6674, 0.9974], ["Pd", "2i", 0.4013, 0.3974, 0.3901], ["Pd", "2i", 0.47, 0.1283, 0.7992], ["Sb", "2i", 0.1556, 0.4617, 0.7688]], "relaxed_in": "r²SCAN", "starting_structure": "a calculated one from the Alexandria database"}, "ground_state": {"method": "r²SCAN", "program": "dft", "energy_above_hull_meV_per_atom": 20, "magnetic_order": "none"}, "notes_on_the_results": {"notes": ["By Löwdin's projections, Sb's valence shell holds 1.54 s and 3.09 p electrons, of which the p orbital along the axis of Vzz holds 1.06 electrons, and the two across it 1.02 each on average. These counts move charge from anions to cations, so they compare only between sites with like neighbours, and to about 0.03 electron. In our tests an imbalance of under 0.2 electron followed the gradient poorly. In a few test crystals an s electron was worth about −19 mm/s of shift, and a p electron +1.", "The remaining notes are on the crystal's structure and ground state.", "The crystal lies 20 meV per atom above another structure of this formula, one built by analogy with a form of Pd₁₃Sn₂, in space group P-1 too but with its atoms arranged differently."]}, "run_times": {"this_property": ["r²SCAN single point with electric field gradients, 2 runs (15 atoms): 81 s (384 k-points) and 2.3 min (880 k-points) on 16 vCPUs (Intel Xeon).", "r²SCAN single point (15 atoms, 384 k-points): 75 s on 16 vCPUs (Intel Xeon).", "Together these used 78 vCPU-minutes."]}}